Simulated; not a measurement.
{"case": "Ge in place of Si at the interface of C54-TiSi₂(010) on Si(001)", "method": "The results below are calculated by density functional theory, and not measured. Each follows the name of its functional. The learned potential PET-MAD relaxed 284 starting structures. From its lowest, r²SCAN in our DFT code (PAW, 500 eV, Gaussian smearing of 0.1 eV) relaxed 16 to 0.02 eV/Å on a shifted 3×3 k-mesh, and gave the listed sites' values on 5×5. The slab has a dipole correction. Its two ends are held, at the distance that PET-MAD's relaxation or else the clean cell gave, unless r²SCAN's stress across it was over 0.3 GPa and so reset that. HSE06, also in our DFT code, ran on the whole cell at r²SCAN's structures. Its value is its difference from r²SCAN on 3×3, added to r²SCAN's. Taking that on 2×2 instead moves the energies and shifts that are given by up to 0.01 eV. For 4 of HSE06's sites our DFT code warned that a state with a gap or unpaired electrons might lie lower, which wasn't pursued. Band edges are the bulk crystal's in the same functional, placed in the cell by the potential at its atoms. For the lower density, only each region's lowest site, and any undistorted rival of a distorted one, were relaxed again by r²SCAN in a wider cell, with spin where they had it and values on 3×3. The meshes leave a change of under about 0.03 eV between the densities unresolved. A site has spin only where a moment is given. Nothing has spin–orbit coupling.", "check_against_measurements": "This method failed its check against measurements: r²SCAN missed 14 segregation and partition energies at silicides and germanides by 0.46 eV (root mean square), against 0.28 eV for guessing zero, though nearly all of those rest on one study each and about half weren't at equilibrium. Its shifts at the lowest site missed 22 measured changes in the effective barrier, mostly at unknown densities of dopant, by 0.26 eV, against 0.29 eV for guessing no change, and had the right sign for only 11 of the 15 that were 0.1 eV or more. No measurement tested the segregation energy from the semiconductor's interior, which site is lowest, the barriers themselves, or any value in HSE06 or at the lower density.", "numerical_checks": "In 24 cases at contacts, r²SCAN single points in VASP came within 0.08 eV of our DFT code's for one segregation energy each and any shift, and a finer k-mesh moved those by up to 0.04 eV. A longer search found no lower site for that energy but for a form of Se in Si that only a dense sheet can take. A slab thinner by a fifth moved four dopants' energies at one contact by up to 0.07 eV from the semiconductor's interior and 0.13 eV from the metal's.", "limits": "This is one ordered interface at 0 K, with one dopant atom in each cell. It has no steps, dislocations, vacancies, clusters or second phases, which can dominate a real sample, and nothing tests whether so much of the dopant would dissolve.", "interface": "Calculated figures here are r²SCAN's, unless another method is named. C54-TiSi₂ (space group Fddd, with a = 8.23, b = 4.78 and c = 8.52 Å before straining) is laid with its (010) face on Si(001), and its [1 0 0] direction along the semiconductor's [3 1 0]. The semiconductor has r²SCAN's own lattice, and the contact is strained to fit it, by +4.6% along that direction and +1.0% across it. That leaves it under a mean tension of 5.6 GPa, which a relaxed film lacks. That stress lowers a dopant's energy inside the contact by about 0.17 eV for each 5 Å³ that it adds, and does the opposite for one that shrinks the crystal. This orientation was picked because it fits a small cell, and needn't be the one in which a real film grows. The Si ends in a plane of 5 Si, with 1 bond between those atoms. The next plane has 1 Ti, and the one over it 4 Si and 2 Ti. The bonds from the semiconductor to the contact, up to 1.2 times the sum of the covalent radii, are 18 Si–Ti of 2.52 to 3.15 Å and 6 Si–Si of 2.41 to 2.45 Å. The slab has 29 Å of the semiconductor under 17 Å of the contact. The contact's far face is held on the strained crystal's sites, and is bare. The clean slab is calculated without spin, though r²SCAN would give that face moments of up to 0.5 μB an atom. Hydrogen closes every bond of the semiconductor's far face. The learned potential PET-MAD searched over where each crystal ends and how the two lie, with single atoms of Ti and Si added or removed, and r²SCAN relaxed 10 of its lowest structures. The lowest of those was taken. Short anneals with that potential then found no lower arrangement of the same atoms. The search may have missed a lower structure, and kept only abrupt ones, so any mixing or further reaction of the two crystals is left out. The structure wasn't compared with a measured one.", "definitions": "The segregation energy is that of the cell with Ge on the lowest site found at the interface, less that with it on the lowest found in one side's interior, both in place of Si. It is negative where the dopant prefers the interface, which reaches from about 3.4 Å under the boundary to 4.2 Å over it. The boundary is the height at which Si, below, meets C54-TiSi₂. The energies in sites count from that lowest site at the interface. Every cell is neutral and has one dopant, so in an interior too the dopants form a sheet. Its carriers can pass to the other side, 1 to 2 nm away, so that reference isn't a bulk crystal's at a set Fermi level. The shift is the doped cell's barrier for electrons less the clean cell's, from the electrostatic potential at the deep atoms of each side, so that it includes any band bending in the first 1 to 2 nm. The barrier for holes changes by as much the other way. A barrier lies between the Fermi level and a band edge of bulk Si, and is negative where the Fermi level is in that band. Ge was also tried in place of Ti or as an interstitial, with DFT only where the potential put that near the lowest. Sites that replace different atoms are compared at the chemical potentials that the crystals Si and TiSi₂ set.", "warnings": ["In r²SCAN the fit leaves C54-TiSi₂ under a mean tension of 5.6 GPa, which can move a misfitting dopant's energy there by tenths of an eV from a relaxed film's."], "dopant_density_in_1e14_per_cm2": 1.35, "segregation_energy_eV": {"from the interior of Si": {"r2SCAN": -0.11, "HSE06": -0.12}, "from the interior of C54-TiSi₂": {"r2SCAN": -0.28, "HSE06": -0.28}}, "electron_barrier_shift_eV": {"r2SCAN": 0.0, "HSE06": 0.0}, "lowest_site_at_the_interface": {"relaxed_in": "r2SCAN", "place": "the second atomic layer of Si", "sort": "in place of Si", "height_over_the_boundary_A": -1.3, "neighbours": "4 Si at 2.43 to 2.54 Å and 1 Ti at 2.93 Å", "replaces_atom": 109}, "partition_energy_eV": {"inside C54-TiSi₂ less inside Si": {"r2SCAN": 0.17, "HSE06": 0.16}}, "barriers_eV": {"r2SCAN": {"clean": {"for electrons": 0.27, "for holes": 0.51}, "doped": {"for electrons": 0.27, "for holes": 0.51}}, "HSE06": {"clean": {"for electrons": 0.38, "for holes": 0.77}, "doped": {"for electrons": 0.38, "for holes": 0.77}}}, "at_a_lower_density_in_r2SCAN": {"dopant_density_in_1e14_per_cm2": 0.67, "segregation_energy_eV": {"from the interior of Si": -0.11, "from the interior of C54-TiSi₂": -0.28}, "electron_barrier_shift_eV": 0.0, "neighbours_at_the_interface": "4 Si at 2.42 to 2.54 Å and 1 Ti at 2.93 Å"}, "sites": [{"relaxed_in": "r2SCAN", "place": "the interior of Si", "sort": "in place of Si", "height_over_the_boundary_A": -15.0, "neighbours": "4 Si at 2.39 Å", "replaces_atom": 53, "counts_as_the_interface": false, "energy_eV": {"r2SCAN": 0.11, "HSE06": 0.12}}, {"relaxed_in": "r2SCAN", "place": "the seventh atomic layer of Si", "sort": "in place of Si", "height_over_the_boundary_A": -8.2, "neighbours": "4 Si at 2.39 to 2.40 Å", "replaces_atom": 94, "counts_as_the_interface": false, "energy_eV": {"r2SCAN": 0.1}}, {"relaxed_in": "r2SCAN", "place": "the third atomic layer of Si", "sort": "in place of Si", "height_over_the_boundary_A": -2.8, "neighbours": "4 Si at 2.36 to 2.42 Å", "replaces_atom": 103, "counts_as_the_interface": true, "energy_eV": {"r2SCAN": 0.13}, "electron_barrier_shift_eV": {"r2SCAN": -0.01}}, {"relaxed_in": "r2SCAN", "place": "the third atomic layer of Si", "sort": "in place of Si", "height_over_the_boundary_A": -2.8, "neighbours": "4 Si at 2.39 to 2.50 Å and 1 Ti at 2.83 Å", "replaces_atom": 108, "counts_as_the_interface": true, "energy_eV": {"r2SCAN": 0.1, "HSE06": 0.1}, "electron_barrier_shift_eV": {"r2SCAN": -0.01, "HSE06": -0.01}}, {"relaxed_in": "r2SCAN", "place": "the third atomic layer of Si", "sort": "in place of Si", "height_over_the_boundary_A": -2.8, "neighbours": "4 Si at 2.39 to 2.44 Å", "replaces_atom": 118, "counts_as_the_interface": true, "energy_eV": {"r2SCAN": 0.11}, "electron_barrier_shift_eV": {"r2SCAN": 0.0}}, {"relaxed_in": "r2SCAN", "place": "the second atomic layer of Si", "sort": "in place of Si", "height_over_the_boundary_A": -1.3, "neighbours": "4 Si at 2.43 to 2.54 Å and 1 Ti at 2.93 Å", "replaces_atom": 109, "counts_as_the_interface": true, "energy_eV": {"r2SCAN": 0.0, "HSE06": 0.0}, "electron_barrier_shift_eV": {"r2SCAN": 0.0, "HSE06": 0.0}}, {"relaxed_in": "r2SCAN", "place": "the first atomic layer of Si", "sort": "in place of Si", "height_over_the_boundary_A": -0.1, "neighbours": "4 Si at 2.36 to 2.92 Å and 3 Ti at 2.71 to 3.00 Å", "replaces_atom": 120, "counts_as_the_interface": true, "energy_eV": {"r2SCAN": 0.13}, "electron_barrier_shift_eV": {"r2SCAN": -0.01}}, {"relaxed_in": "r2SCAN", "place": "the interior of C54-TiSi₂", "sort": "in place of Si", "height_over_the_boundary_A": 7.2, "neighbours": "5 Si at 2.56 to 2.86 Å and 5 Ti at 2.57 to 2.91 Å", "replaces_atom": 180, "counts_as_the_interface": false, "energy_eV": {"r2SCAN": 0.3}}, {"relaxed_in": "r2SCAN", "place": "the interior of C54-TiSi₂", "sort": "in place of Si", "height_over_the_boundary_A": 9.6, "neighbours": "5 Ti at 2.59 to 2.90 Å and 5 Si at 2.59 to 2.85 Å", "replaces_atom": 159, "counts_as_the_interface": false, "energy_eV": {"r2SCAN": 0.28, "HSE06": 0.28}}], "change_in_an_electrons_potential_energy": {"about": "In r²SCAN, with the dopant on that lowest site: the median over the other atoms in slices of 4 Å, against the deep atoms of Si.", "height_over_the_boundary_A": [-29, -26, -22, -18, -14, -10, -6, -2, 2, 6, 10, 14, 17], "eV": [0.0, 0.0, 0.0, 0.0, 0.0, 0.0, 0.0, 0.0, 0.0, 0.0, 0.0, 0.0, 0.0]}, "structures": {"about": "Cartesian positions in Å, both relaxed in r²SCAN. The doped one has the lowest site at the interface, and began from PET-MAD's relaxed structure. Atoms count from 1.", "cell": [[3.8496, 7.6993, 0.0], [-7.6993, 3.8496, 0.0], [0.0, 0.0, 59.586]], "boundary_z": 36.43, "held_atoms": [1, 2, 9, 10, 17, 18, 25, 26, 33, 34, 41, 42, 43, 44, 45, 46, 47, 48, 49, 50, 173, 174, 175, 176, 177, 178, 200, 201, 202, 203, 204, 205], "clean": ["Si -3.531 3.839 7.873", "Si -3.879 5.763 9.159", "Si -1.948 1.913 10.519", "Si -1.911 3.838 11.879", "Si -3.836 11.537 13.239", "Si 0.011 1.913 14.600", "Si -1.914 9.612 15.961", "Si -5.763 3.837 17.322", "Si -3.531 7.689 7.875", "Si -3.879 9.614 9.160", "Si -1.949 5.763 10.519", "Si -1.911 7.688 11.878", "Si 0.014 3.838 13.239", "Si 0.011 5.762 14.600", "Si -5.763 5.762 15.961", "Si -5.763 7.687 17.322", "Si -7.380 3.839 7.875", "Si -0.028 1.913 9.161", "Si -1.948 9.613 10.519", "Si -5.760 3.838 11.879", "Si 0.014 7.687 13.239", "Si 0.011 9.612 14.600", "Si 1.936 5.762 15.961", "Si 1.936 7.686 17.322", "Si 0.321 3.838 7.875", "Si -0.029 5.763 9.159", "Si -5.798 5.763 10.520", "Si -5.761 7.688 11.879", "Si -3.836 3.838 13.240", "Si -3.839 5.763 14.600", "Si -1.914 1.912 15.961", "Si -1.913 3.837 17.321", "Si 0.317 7.688 7.872", "Si -0.027 9.613 9.159", "Si 1.900 5.764 10.519", "Si 1.938 7.688 11.879", "Si -3.836 7.688 13.239", "Si -3.838 9.612 14.600", "Si -1.914 5.762 15.961", "Si -1.913 7.687 17.322", "H -2.058 3.840 7.670", "H -4.098 3.837 6.500", "H -4.095 7.688 6.501", "H -2.058 7.689 7.674", "H -5.907 3.838 7.671", "H 3.602 7.690 6.502", "H -0.246 3.837 6.502", "H 1.794 3.838 7.672", "H 1.790 7.686 7.668", "H -0.251 7.690 6.500", "Si 0.012 7.686 18.684", "Si 0.012 9.612 20.044", "Si 1.936 5.760 21.405", "Si 1.936 7.684 22.766", "Si -3.835 7.686 24.127", "Si -3.837 9.610 25.489", "Si -1.905 5.751 26.850", "Si -1.908 7.671 28.208", "Si 0.021 3.839 29.586", "Si -3.837 3.837 18.683", "Si -3.837 5.761 20.044", "Si -1.913 1.911 21.406", "Si -1.912 3.836 22.767", "Si -3.840 11.534 24.127", "Si 0.008 1.909 25.487", "Si -1.916 9.605 26.854", "Si -5.755 3.841 28.201", "Si 0.012 7.683 29.579", "Si -3.838 7.686 18.683", "Si -3.838 9.611 20.044", "Si -1.913 5.761 21.406", "Si -1.911 7.687 22.766", "Si 0.015 3.834 24.127", "Si 0.018 5.758 25.489", "Si -5.761 5.760 26.838", "Si -5.768 7.680 28.202", "Si -3.844 3.828 29.583", "Si -3.838 11.536 18.683", "Si 0.012 1.912 20.044", "Si -1.912 9.611 21.405", "Si -5.764 3.837 22.766", "Si 0.012 7.685 24.130", "Si 0.008 9.612 25.489", "Si 1.941 5.765 26.854", "Si 1.934 7.698 28.210", "Si -3.843 7.651 29.551", "Si 0.011 3.836 18.683", "Si 0.012 5.761 20.044", "Si -5.762 5.761 21.404", "Si -5.760 7.684 22.766", "Si -3.839 3.836 24.126", "Si -3.831 5.761 25.487", "Si -1.919 1.918 26.850", "Si -1.911 3.834 28.227", "Si -7.679 3.871 29.552", "Si 0.011 5.763 30.950", "Si -5.757 5.755 32.384", "Si -5.655 7.774 33.661", "Si -3.944 3.662 35.020", "Si -4.582 5.644 36.228", "Si 0.014 9.603 30.949", "Si 1.999 5.780 32.226", "Si 2.007 7.657 33.621", "Si -3.801 7.712 35.158", "Si -3.839 9.612 36.748", "Si -3.857 5.744 30.957", "Si -1.898 1.907 32.310", "Si -1.922 3.835 33.662", "Si 3.833 7.658 35.160", "Si 0.685 2.072 36.230", "Si -3.834 9.611 30.833", "Si -1.931 5.760 32.307", "Si -1.978 7.708 33.617", "Si 0.112 4.029 34.951", "Si -0.353 5.997 36.362", "Si 0.034 1.926 30.965", "Si -1.970 9.592 32.232", "Si -5.851 3.742 33.677", "Si 0.014 7.683 34.804", "Si 0.394 9.356 36.374", "Ti -2.752 6.849 37.665", "Ti -5.762 5.777 38.760", "Si 1.625 6.012 37.725", "Si -0.051 3.373 38.125", "Si -2.544 2.439 38.929", "Si -1.269 5.300 38.936", "Ti -4.808 2.893 40.024", "Ti -3.836 9.631 41.186", "Si -0.351 2.052 40.127", "Si 2.253 7.442 40.070", "Si -0.561 6.504 41.273", "Si 0.587 8.920 41.274", "Ti -2.869 6.760 42.425", "Si 1.619 6.043 42.448", "Si 0.325 3.584 42.434", "Ti -1.080 0.867 37.678", "Ti 0.019 7.718 38.804", "Si -3.754 4.366 38.090", "Si -1.603 9.394 37.723", "Si -4.512 8.205 38.916", "Si -3.165 11.054 38.918", "Ti 0.992 4.835 40.039", "Ti -1.911 3.861 41.201", "Si -2.228 7.977 40.060", "Si -3.476 5.657 40.122", "Si -6.337 4.548 41.267", "Si -5.185 7.016 41.266", "Ti -0.953 0.960 42.428", "Si -4.145 4.136 42.434", "Si -1.593 9.377 42.445", "Ti -1.884 3.823 36.472", "Ti -5.761 5.784 43.600", "Si -2.524 2.618 43.611", "Si -1.297 5.104 43.611", "Ti -4.798 2.901 44.789", "Ti -3.836 9.634 45.983", "Si -0.323 2.212 44.799", "Si 2.271 7.431 44.808", "Si -0.603 6.457 45.992", "Si 0.631 8.962 45.993", "Ti -2.872 6.744 47.177", "Ti -5.760 5.784 48.353", "Si 1.600 6.068 47.183", "Si 0.354 3.576 47.178", "Si -2.526 2.635 48.361", "Si -1.295 5.084 48.361", "Ti -4.799 2.898 49.555", "Ti -3.835 9.633 50.735", "Si -0.326 2.189 49.562", "Si 2.277 7.450 49.563", "Si -0.602 6.476 50.767", "Si 0.631 8.942 50.768", "Ti -2.873 6.745 51.897", "Ti -5.760 5.783 53.086", "Si 1.596 6.060 51.897", "Si 0.357 3.582 51.898", "Si -2.529 2.619 53.086", "Si -1.290 5.097 53.085", "Ti 0.013 7.712 43.602", "Si -4.449 8.388 43.618", "Si -3.224 10.879 43.618", "Ti 0.976 4.818 44.790", "Ti -1.911 3.860 45.987", "Si -2.244 7.988 44.808", "Si -3.498 5.507 44.798", "Si -6.380 4.536 45.990", "Si -5.141 7.033 45.989", "Ti -0.950 0.975 47.177", "Ti 0.014 7.709 48.352", "Si -4.176 4.143 47.178", "Si -1.573 9.350 47.183", "Si -4.449 8.405 48.363", "Si -3.222 10.862 48.363", "Ti 0.977 4.819 49.555", "Ti -1.911 3.859 50.736", "Si -2.249 7.967 49.563", "Si -3.495 5.529 49.562", "Si -6.375 4.555 50.769", "Si -5.145 7.012 50.770", "Ti -0.948 0.971 51.897", "Ti 0.014 7.708 53.086", "Si -4.179 4.135 51.897", "Si -1.568 9.356 51.898", "Si -4.454 8.393 53.086", "Si -3.215 10.872 53.085"], "doped": ["Si -3.531 3.839 7.840", "Si -3.879 5.763 9.126", "Si -1.949 1.911 10.487", "Si -1.912 3.835 11.846", "Si -3.836 11.532 13.207", "Si 0.011 1.907 14.567", "Si -1.914 9.605 15.929", "Si -5.764 3.829 17.290", "Si -3.531 7.689 7.842", "Si -3.879 9.614 9.127", "Si -1.950 5.760 10.486", "Si -1.912 7.685 11.845", "Si 0.013 3.833 13.207", "Si 0.010 5.757 14.567", "Si -5.764 5.755 15.929", "Si -5.764 7.679 17.290", "Si -7.380 3.839 7.842", "Si -0.028 1.913 9.128", "Si -1.948 9.610 10.485", "Si -5.761 3.835 11.846", "Si 0.013 7.683 13.206", "Si 0.010 9.607 14.568", "Si 1.935 5.755 15.929", "Si 1.936 7.679 17.290", "Si 0.321 3.838 7.842", "Si -0.029 5.763 9.126", "Si -5.798 5.760 10.487", "Si -5.761 7.685 11.846", "Si -3.836 3.833 13.207", "Si -3.839 5.757 14.567", "Si -1.914 1.905 15.928", "Si -1.914 3.829 17.289", "Si 0.317 7.688 7.839", "Si -0.027 9.613 9.126", "Si 1.900 5.761 10.486", "Si 1.938 7.685 11.846", "Si -3.836 7.683 13.206", "Si -3.839 9.607 14.568", "Si -1.914 5.755 15.928", "Si -1.914 7.679 17.290", "H -2.058 3.840 7.637", "H -4.098 3.837 6.467", "H -4.095 7.688 6.468", "H -2.058 7.689 7.641", "H -5.907 3.838 7.638", "H 3.602 7.690 6.469", "H -0.246 3.837 6.469", "H 1.794 3.838 7.639", "H 1.790 7.686 7.635", "H -0.251 7.690 6.467", "Si 0.011 7.677 18.652", "Si 0.011 9.602 20.012", "Si 1.935 5.748 21.374", "Si 1.934 7.673 22.735", "Si -3.836 7.672 24.095", "Si -3.838 9.595 25.457", "Si -1.906 5.734 26.819", "Si -1.908 7.655 28.176", "Si 0.017 3.816 29.554", "Si -3.838 3.827 18.650", "Si -3.838 5.751 20.012", "Si -1.914 1.900 21.374", "Si -1.914 3.824 22.735", "Si -3.841 11.520 24.095", "Si 0.006 1.895 25.456", "Si -1.917 9.590 26.822", "Si -5.758 3.826 28.170", "Si 0.011 7.661 29.548", "Si -3.839 7.677 18.651", "Si -3.839 9.601 20.012", "Si -1.914 5.749 21.373", "Si -1.912 7.674 22.734", "Si 0.013 3.821 24.095", "Si 0.016 5.744 25.458", "Si -5.763 5.746 26.806", "Si -5.770 7.663 28.173", "Si -3.847 3.811 29.550", "Si -3.839 11.526 18.651", "Si 0.010 1.902 20.012", "Si -1.914 9.600 21.373", "Si -5.765 3.825 22.734", "Si 0.010 7.671 24.098", "Si 0.006 9.598 25.457", "Si 1.940 5.748 26.823", "Si 1.933 7.679 28.179", "Si -3.842 7.637 29.520", "Si 0.010 3.827 18.650", "Si 0.011 5.751 20.012", "Si -5.764 5.749 21.372", "Si -5.762 7.672 22.734", "Si -3.841 3.823 24.094", "Si -3.833 5.747 25.455", "Si -1.921 1.900 26.818", "Si -1.914 3.815 28.194", "Si -7.680 3.854 29.524", "Si 0.004 5.737 30.918", "Si -5.752 5.736 32.353", "Si -5.651 7.753 33.633", "Si -3.944 3.656 35.041", "Si -4.630 5.643 36.214", "Si 0.012 9.584 30.911", "Si 1.992 5.753 32.189", "Si 1.968 7.633 33.569", "Si -3.801 7.673 35.137", "Si -3.842 9.527 36.768", "Si -3.856 5.728 30.924", "Si -1.907 1.893 32.281", "Si -1.928 3.815 33.645", "Ge 3.828 7.606 35.135", "Si 0.649 2.097 36.239", "Si -3.833 9.595 30.806", "Si -1.936 5.737 32.281", "Si -1.981 7.686 33.593", "Si 0.108 4.027 34.901", "Si -0.347 5.970 36.345", "Si 0.031 1.907 30.942", "Si -1.964 9.568 32.202", "Si -5.812 3.720 33.638", "Si 0.002 7.662 34.789", "Si 0.398 9.329 36.364", "Ti -2.758 6.859 37.645", "Ti -5.760 5.777 38.756", "Si 1.620 6.009 37.723", "Si -0.032 3.405 38.140", "Si -2.535 2.465 38.926", "Si -1.263 5.326 38.938", "Ti -4.803 2.907 40.012", "Ti -3.835 9.636 41.183", "Si -0.352 2.059 40.126", "Si 2.256 7.451 40.073", "Si -0.562 6.516 41.271", "Si 0.589 8.931 41.271", "Ti -2.870 6.769 42.419", "Si 1.619 6.053 42.447", "Si 0.326 3.592 42.434", "Ti -1.090 0.882 37.684", "Ti 0.032 7.739 38.802", "Si -3.744 4.382 38.057", "Si -1.599 9.394 37.718", "Si -4.514 8.203 38.920", "Si -3.167 11.057 38.908", "Ti 0.996 4.849 40.046", "Ti -1.910 3.872 41.200", "Si -2.226 7.987 40.050", "Si -3.481 5.652 40.114", "Si -6.337 4.554 41.262", "Si -5.186 7.018 41.266", "Ti -0.952 0.968 42.428", "Si -4.146 4.141 42.432", "Si -1.593 9.385 42.441", "Ti -1.847 3.784 36.462", "Ti -5.761 5.789 43.598", "Si -2.523 2.626 43.610", "Si -1.297 5.113 43.610", "Ti -4.798 2.906 44.787", "Ti -3.837 9.639 45.982", "Si -0.323 2.218 44.798", "Si 2.272 7.438 44.807", "Si -0.603 6.464 45.990", "Si 0.631 8.968 45.993", "Ti -2.872 6.748 47.176", "Ti -5.760 5.788 48.351", "Si 1.599 6.071 47.182", "Si 0.354 3.580 47.176", "Si -2.526 2.639 48.360", "Si -1.295 5.089 48.360", "Ti -4.799 2.900 49.554", "Ti -3.835 9.636 50.734", "Si -0.326 2.193 49.562", "Si 2.277 7.453 49.562", "Si -0.602 6.478 50.767", "Si 0.631 8.944 50.768", "Ti -2.873 6.745 51.897", "Ti -5.760 5.783 53.086", "Si 1.596 6.060 51.897", "Si 0.357 3.582 51.898", "Si -2.529 2.619 53.086", "Si -1.290 5.097 53.085", "Ti 0.013 7.722 43.600", "Si -4.449 8.394 43.615", "Si -3.224 10.885 43.617", "Ti 0.977 4.824 44.789", "Ti -1.911 3.866 45.986", "Si -2.245 7.993 44.805", "Si -3.498 5.514 44.795", "Si -6.379 4.541 45.988", "Si -5.141 7.037 45.987", "Ti -0.949 0.979 47.176", "Ti 0.013 7.714 48.351", "Si -4.176 4.148 47.177", "Si -1.573 9.354 47.180", "Si -4.449 8.409 48.362", "Si -3.222 10.866 48.362", "Ti 0.977 4.821 49.555", "Ti -1.911 3.862 50.735", "Si -2.249 7.969 49.563", "Si -3.496 5.530 49.561", "Si -6.375 4.557 50.769", "Si -5.145 7.014 50.770", "Ti -0.948 0.971 51.897", "Ti 0.014 7.708 53.086", "Si -4.179 4.135 51.897", "Si -1.568 9.356 51.898", "Si -4.454 8.393 53.086", "Si -3.215 10.872 53.085"]}, "run_times": ["r²SCAN relaxation in our DFT code, 17 runs (205 atoms): 292 to 585 s each on 16 vCPUs (AMD EPYC, Intel Xeon).", "search of the dopant's sites with the learned potential PET-MAD (205 atoms): 716 s on 16 vCPUs (Intel Xeon).", "r²SCAN single point in our DFT code, 20 runs (205 atoms): 66 to 555 s each on 16 vCPUs (AMD EPYC, Intel Xeon).", "run in our DFT code that needed a larger machine, 5 runs (205 atoms): 439 to 818 s each on 16 vCPUs (AMD EPYC).", "r²SCAN single point in our DFT code, 9 runs (205 to 410 atoms): 258 to 630 s each on 32 vCPUs (AMD EPYC).", "HSE06 single point in our DFT code, 10 runs (205 atoms): 199 to 506 s each on 32 vCPUs (AMD EPYC).", "r²SCAN relaxation in our DFT code, 4 runs (410 atoms): 339 to 419 s each on 32 vCPUs (AMD EPYC).", "r²SCAN band edges of a bulk crystal in our DFT code, 2 runs (2 atoms): 5 s each on 16 vCPUs (AMD EPYC).", "HSE06 band edges of a bulk crystal in our DFT code (2 atoms): 7 s on 16 vCPUs (AMD EPYC)."]}